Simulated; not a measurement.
{"formula": "Ba2SmInSe5", "space_group": "Cmc2_1", "property": "the gap in a hybrid whose share of exact exchange follows the crystal's screening", "method": {"name": "a dielectric-dependent hybrid, starting from the crystal as relaxed in r²SCAN+rVV10", "program": "dft", "run_in": "DD-r²SCANH", "in_general": "DD-r²SCANH is r²SCAN with a share 1/ε∞ of exact exchange at every range. Elements beyond Ni bring spin–orbit coupling, except beside some lanthanides. Zero-point motion, narrowing wide gaps by up to 1 eV, is omitted. Allowing for both, over 39 solids (Riemelmoser et al., 2026, Nat. Commun. 17, 8323) its mean error was 0.1 eV for gaps under 4.5 eV and 0.4 above. HSE06 rivals it only below 2 eV. The DFT code gives the permittivity and the levels, and our own scripts find the band edges among them.", "caveats": ["This hybrid has no fitted number, but its authors chose r²SCAN as its base by agreement with measured band gaps, and this crystal may have been among those compared.", "Our PAW files hold the 4f electrons of Sm in the core, as those of a trivalent ion, so its 4f moments and levels are left out unless a method treats that shell by name."]}, "notes": ["The 4f electrons of Sm are held in the core, so this is the gap between the other bands, and any 4f level inside it is missed. The hybrid's stated error wasn't measured on such crystals.", "The DFT code can't include spin–orbit coupling with that core."], "structure": {"cell": {"a": 4.302, "b": 18.905, "c": 13.325}, "sites": [["Ba", "4a", 0, 0.1164, 0], ["Ba", "4a", 0, 0.1312, 0.3675], ["Sm", "4a", 0, 0.211, 0.6646], ["In", "4a", 0, 0.4486, 0.2449], ["Se", "4a", 0, 0.0481, 0.6322], ["Se", "4a", 0, 0.2909, 0.021], ["Se", "4a", 0, 0.3143, 0.3158], ["Se", "4a", 0, 0.3588, 0.6813], ["Se", "4a", 0, 0.4948, 0.9166]], "relaxed_in": "r²SCAN+rVV10", "starting_structure": "a measured one from the Crystallography Open Database"}, "values": {"band_gap_by_DD-r²SCANH_in_eV": 2.39, "excess_of_the_least_direct_gap_over_the_band_gap_by_DD-r²SCANH_in_eV": 0, "electronic_permittivity_by_r²SCAN": 6.2}, "notes_on_the_results": {"notes": ["The DFT code calculated the crystal as relaxed in r²SCAN+rVV10, with no atom moved, in the dielectric-dependent hybrid DD-r²SCANH, which here is r²SCAN with 16.1% exact exchange at every range.", "That share is the inverse of the electronic permittivity, which by perturbation theory in r²SCAN is 6.20, the mean of the principal values 5.99, 6.12 and 6.49.", "Band gap in DD-r²SCANH, without spin–orbit coupling: 2.39 eV, direct, at Γ."]}, "run_times": {"this_calculation": ["r²SCAN DFPT permittivity and Born charges with their ground state (18 atoms, 40 k-points, 80-point k-mesh for the field's response in a reduced basis): 11 min on 16 vCPUs (Intel Xeon).", "r²SCAN-based global hybrid single point with band energies (18 atoms, 20 k-points, bands at 2 k-points): 2.4 min on 32 vCPUs (AMD EPYC).", "Together these used 4.2 vCPU-hours."]}}